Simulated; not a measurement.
{"formula": "MgZn2O3", "space_group": "Cc", "property": "spin–orbit splittings at the band edges", "method": {"name": "r²SCAN with spin–orbit coupling", "program": "dft", "known_error": "In our tests on 11 semiconductors with no atom heavier than tellurium, r²SCAN's split-off energies were typically 5% under the measured ones (in Carrier and Wei, arXiv:cond-mat/0403409), while its gaps are usually too narrow, and its spin splittings have had only one test against measurement (Sakano et al., arXiv:1205.3005)."}, "notes": ["The bands, and so the gap, were made self-consistent with spin–orbit coupling, with no atom moved.", "The remaining notes are on the crystal's structure and ground state.", "The gap of an oxide of Zn, Cd, In or tetravalent Sn in r²SCAN is often half the real one."], "caution": "The crystal's structure or ground state is in some doubt; see the notes after the results.", "values": {"r²SCAN_gap_without_the_coupling_eV": 2.03, "r²SCAN_gap_with_the_coupling_eV": 2.03, "valence_top_at": "Γ", "conduction_bottom_at": "Γ", "valence_spin_splitting_meV": 0, "valence_spin_splitting_coefficient_α_eV_Å": "under 0.05", "conduction_spin_splitting_meV": 0, "conduction_spin_splitting_coefficient_α_eV_Å": "under 0.05"}, "measured": ["Measured on MgZn2O3 (alloy, P63mc): band gap 3.99 eV (film, optical transmission)."], "structure": {"cell": {"a": 5.576, "b": 9.65, "c": 5.587, "beta": 109.62}, "sites": [["Mg", "4a", 0, 0.0844, 0], ["Zn", "4a", 0.0005, 0.2495, 0.5022], ["Zn", "4a", 0.0031, 0.4174, 0.0023], ["O", "4a", 0.3742, 0.0837, 0.1265], ["O", "4a", 0.377, 0.25, 0.6264], ["O", "4a", 0.3783, 0.4184, 0.1275]], "relaxed_in": "r²SCAN", "starting_structure": "a calculated one from the Alexandria database"}, "ground_state": {"method": "r²SCAN", "program": "dft", "energy_above_hull_meV_per_atom": 47, "magnetic_order": "none"}, "notes_on_the_results": {"notes": ["Without the coupling, the valence edge at Γ has three levels within 42 meV. With it, the second pair of levels there lies 37 meV lower than the first, and the third 54 meV lower. The closest fit to one threefold level has a split-off energy of 29 meV, with the reverse of the coupling's sign in p orbitals. That doesn't count as a value, since unrelated levels can fit so small an energy by chance.", "Without the coupling, the conduction edge isn't a threefold level that lies clear of the other bands, so it gets no split-off energy.", "Spins at the valence edge: the band's two branches lie within 1 meV of each other. Near Γ they have no splitting that is linear in k, or one with a coefficient under 0.05 eV Å.", "Spins at the conduction edge: the band's two branches lie within 1 meV of each other. Near Γ they have no splitting that is linear in k, or one with a coefficient under 0.05 eV Å.", "The remaining notes are on the crystal's structure and ground state.", "Learned potentials relaxed some other structures of this formula and put them higher, and DFT didn't calculate them, so one may still be lower."]}, "run_times": {"this_property": ["r²SCAN+SOC single point with band energies (12 atoms, 4×4×4 k-mesh, with a search for the band edges over many further k-points): 17 s on 16 vCPUs (AMD EPYC)."]}}